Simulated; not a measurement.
{"formula": "VRhIrZn", "space_group": "Pmm2", "property": "magnetic ground state among collinear orders", "method": {"name": "r²SCAN", "program": "dft", "known_error": "On metals of V to Ni other than oxides and halides in our tests, it told rightly whether a magnet has a net moment or is an antiferromagnet in 82 of 96, made strong magnets' net moments 14% too large on average, and gave moments to 13 of 22 that have no magnetic order. Its competing phases and elements may have used any of our builds. Put on one zero, their energies agreed within 0.13 meV per atom in nine of ten, but about one magnetic run in fifty ended in another state."}, "notes": ["The moments are spins alone, and a site's is that within a sphere whose radius is about 0.4 of its atom's shortest bond.", "A label such as Ir1 counts that element's sites, in the structure's order.", "The values with spin–orbit coupling rest on a further run, with no atom moved and the spins started along c. All the others leave it out.", "The polarisation is averaged over about 0.1 eV.", "Moments that are too large can reverse the polarisation's sign, as they do in iron.", "In our tests r²SCAN made most magnetic metals' net moments too large, a few by over half. A weak moment can be several times too large, and even a large one may not be real."], "caution": "Some of these results are doubtful; see the notes after them.", "values": {"magnetic_order": "ferromagnetic", "kind_of_order_is_decided_in_this_method": false, "net_moment_μB_per_formula_unit": 0.95, "magnetisation_T": 0.2, "site_moments_μB": {"V": 0.88, "Ir1": -0.03}, "spin_polarisation_at_fermi_level_percent": 17, "with_spin_orbit": {"sizes_of_spin_moments_μB": {"V": 0.88}, "net_spin_moment_μB_per_formula_unit": 0.95}, "without_it_on_the_same_k_points": {"sizes_of_spin_moments_μB": {"V": 0.89}, "net_spin_moment_μB_per_formula_unit": 0.96}, "list_of_orders_from_another_structure_or_filling": [{"order": "parallel spins", "energy_meV_per_magnetic_atom": 0}, {"order": "spins opposed in none of the V–V pairs at 2.93 Å and all at 6.29 Å", "energy_meV_per_magnetic_atom": 10.6}, {"order": "spins opposed in 1/4 of the V–V pairs at 2.93 Å and none at 6.29 Å", "energy_meV_per_magnetic_atom": 20}, {"order": "spins opposed in half of the V–V pairs at 2.93 Å and none at 6.29 Å (0.6 μB on V)", "energy_meV_per_magnetic_atom": 65}]}, "structure": {"cell": {"a": 2.916, "b": 5.892, "c": 6.302}, "sites": [["V", "2g", 0, 0.2247, 0], ["Rh", "1c", 0.5, 0, 0.2667], ["Rh", "1d", 0.5, 0.5, 0.2278], ["Ir", "1c", 0.5, 0, 0.7379], ["Ir", "1d", 0.5, 0.5, 0.7727], ["Zn", "2g", 0, 0.2698, 0.4961]], "relaxed_in": "r²SCAN", "starting_structure": "a calculated one from the Alexandria database"}, "ground_state": {"method": "r²SCAN", "program": "dft", "energy_above_hull_meV_per_atom": 56}, "notes_on_the_results": {"notes": ["By their coarse meshes of k-points, the list's energies can be several meV off.", "The runs in the list of orders had another structure, spin state or filling of the orbitals than the ground state, so their energies don't measure the coupling of its spins.", "The crystal's relaxation began in space group P4mm with 4 atoms in the primitive cell, and didn't keep that symmetry.", "The magnetic order is undecided, since the lowest states are too close to rank with confidence. One of them has opposed spins and no net moment, and the values are for another.", "This is the lowest state found from 19 collinear starts. The list's distances and energies, per V, are from rougher runs with fewer k-points, on one structure from earlier in the search, far from the final one. With the two compared states relaxed and with the full k-points, the best other state (spins opposed in 1/4 of the pairs at 2.93 Å and none at 6.29 Å) lies within 0.1 meV per V of it. The best other state turns over less often than the simplest orders do, as with two layers up and two down, or unevenly, as with one spin in four. Against parallel spins, the lowest of the simplest lies at +21 meV per V with the full k-points.", "Parallel spins gain 20 meV per V by a distortion that changes the crystal's symmetry, to which an opposed order led, and the comparison allows for that."]}}